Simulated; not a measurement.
{"formula": "AgAu6Zn3", "space_group": "P2_1/m", "property": "relaxed structure and formation energy", "method": {"name": "r²SCAN", "program": "dft", "known_error": "On alloys and other crystals with few anions or none in our tests, it missed measured formation enthalpies by 0.05 eV per atom and volumes by 1.5% on average. Its competing phases and elements may have used any of our builds. Put on one zero, their energies agreed within 0.13 meV per atom in nine of ten, but about one magnetic run in fifty ended in another state."}, "notes": ["A learned potential took the relaxation's first steps, and DFT finished it. No distortion of lower symmetry was looked for, except any that an order of spins or orbitals brings, so the crystal may be unstable against one.", "The values with spin–orbit coupling rest on a further run, with no atom moved. All the others leave it out.", "The hull is built from a list of measured and predicted phases of these elements, in the same method. Most of those were relaxed by a learned potential and then loosely by DFT, which in a few left the potential's cell as it was.", "In our tests the cohesive energies of 22 transition metals missed by 0.4 eV per atom on average, and a compound carries its elements' errors in proportion.", "The states at the Fermi level are averaged over about 0.1 eV.", "A label such as Au1 counts that element's sites, in the structure's order.", "The formation energy is relative to fcc Ag, fcc Au and hcp Zn.", "Our list of phases has no other structure of this formula, so none was compared."], "values": {"formation_energy_eV_per_atom": -0.163, "energy_above_hull_meV_per_atom": 9, "cohesive_energy_eV_per_atom": 2.94, "band_gap_eV": 0.0, "states_at_fermi_level_per_eV_per_atom": 0.27, "unenhanced_sommerfeld_coefficient_mJ_per_K2_per_mol_of_atoms": 0.63, "density_g_per_cm3": 15.06, "volume_Å3_per_atom": 16.38, "magnetic_order": "none", "formation_energy_with_spin_orbit_eV_per_atom": -0.167, "band_gap_with_spin_orbit_eV": 0.0, "states_at_fermi_level_with_spin_orbit_per_eV_per_atom": 0.27, "dimensions_of_bonding": 3, "is_polar": false, "nearest_neighbours_Å": {"Au–Zn": 2.65, "Au–Au": 2.83, "Ag–Au": 2.9}, "neighbours": {"Ag": "10 Au at 2.90 to 2.97 Å and 2 Ag at 2.94 Å [cuboctahedron]", "Au1": "4 Zn (2 at 2.69, 1 at 2.70 and 1 at 2.80 Å), 5 Au (1 at 2.91, 2 at 2.92 and 2 at 2.99 Å) and 3 Ag (1 at 2.94 and 2 at 2.97 Å)", "Au2": "5 Zn at 2.67 to 2.75 Å, 6 Au (2 at 2.89, 2 at 3.01 and 2 at 3.05 Å) and 1 Ag at 2.96 Å", "Au3": "7 Zn at 2.70 to 2.90 Å and 5 Au (2 at 2.88, 1 at 2.93 and 2 at 3.01 Å)", "Au4": "4 Zn (2 at 2.67, 1 at 2.70 and 1 at 2.73 Å), 5 Au (1 at 2.89, 2 at 2.99 and 2 at 3.05 Å) and 3 Ag (1 at 2.90 and 2 at 2.93 Å)", "Au5": "8 Au at 2.83 to 2.95 Å, 2 Zn at 2.87 Å and 2 Ag at 2.96 Å [cuboctahedron]", "Au6": "4 Zn (1 at 2.65, 1 at 2.74 and 2 at 2.78 Å), 7 Au at 2.83 to 2.98 Å and 1 Ag at 2.92 Å [cuboctahedron]", "Zn1": "10 Au at 2.74 to 2.90 Å and 2 Zn at 3.04 Å [cuboctahedron]", "Zn2 and Zn3": "8 Au at 2.65 to 2.76 Å and 4 Zn at 3.02 to 3.04 Å [distorted cuboctahedron]"}, "shortest_distances_of_other_pairs_Å": {"Ag–Zn": 3.66}, "lowest_mixture_of_other_formulas": [{"formula": "Au5Zn3", "space_group": "Ibam", "share_of_atoms": 0.4, "formation_energy_eV_per_atom": -0.192, "structure_is_from": "the Materials Project"}, {"formula": "AgAu2Zn", "space_group": "P4/mmm", "share_of_atoms": 0.4, "formation_energy_eV_per_atom": -0.162, "structure_is_by_analogy": true}, {"formula": "Au3Zn", "space_group": "Cmce", "share_of_atoms": 0.2, "formation_energy_eV_per_atom": -0.149, "structure_is_from": "the Materials Project"}], "energy_above_that_mixture_meV_per_atom": 9}, "structure": {"cell": {"a": 8.493, "b": 4.228, "c": 9.166, "beta": 95.5}, "sites": [["Ag", "2e", 0.053, 0.25, 0.4049], ["Au", "2e", 0.1674, 0.25, 0.7181], ["Au", "2e", 0.3758, 0.25, 0.3084], ["Au", "2e", 0.5287, 0.25, 0.8996], ["Au", "2e", 0.7293, 0.25, 0.4823], ["Au", "2e", 0.8411, 0.25, 0.7901], ["Au", "2e", 0.9391, 0.25, 0.094], ["Zn", "2e", 0.245, 0.25, 0.0219], ["Zn", "2e", 0.4484, 0.25, 0.6033], ["Zn", "2e", 0.6538, 0.25, 0.1889]], "relaxed_in": "r²SCAN", "before_relaxation": {"source": "a calculated one from the Alexandria database", "space_group": "P2_1/m", "cell": {"a": 8.85, "b": 4.18, "c": 9.205, "beta": 94.52}, "sites": [["Ag", "2e", 0.0511, 0.25, 0.4032], ["Au", "2e", 0.1678, 0.25, 0.7143], ["Au", "2e", 0.3727, 0.25, 0.3076], ["Au", "2e", 0.5334, 0.25, 0.8992], ["Au", "2e", 0.732, 0.25, 0.4865], ["Au", "2e", 0.844, 0.25, 0.7924], ["Au", "2e", 0.9378, 0.25, 0.0955], ["Zn", "2e", 0.2441, 0.25, 0.0198], ["Zn", "2e", 0.4487, 0.25, 0.6024], ["Zn", "2e", 0.6528, 0.25, 0.1905]]}}, "notes_on_the_results": {"notes": ["The relaxed crystal is itself among the listed phases, one from Alexandria.", "No lower state came from starting with parallel spins."]}, "run_times": {"relaxation_and_ground_state": ["The learned potential PET-MAD, first guess at the structure, which DFT may not use (20 atoms): 16 s on 4 vCPUs (AMD EPYC).", "r²SCAN single point (20 atoms, 36 k-points, spin-polarised): 47 s on 4 vCPUs (Intel Xeon).", "r²SCAN single point, 4 runs (20 atoms): from 14 s (108 k-points, light settings) to 46 s (300 k-points) on 16 vCPUs (Intel Xeon), summing to 1.8 min.", "r²SCAN relaxation, 2 runs (20 atoms, 6 steps): 32 s (108 k-points) and 52 s (300 k-points) on 16 vCPUs (Intel Xeon).", "r²SCAN single point with band energies (20 atoms, 150 k-points, bands at 210 k-points): 48 s on 16 vCPUs (Intel Xeon).", "r²SCAN single point with density of states (20 atoms, 72 k-points, 576-point k-mesh for the density of states): 17 s on 16 vCPUs (AMD EPYC).", "r²SCAN+SOC single point with density of states (20 atoms, 72 k-points, 576-point k-mesh for the density of states): 73 s on 16 vCPUs (AMD EPYC).", "Together these used 92 vCPU-minutes."]}}